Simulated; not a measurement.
{"formula": "Ra6Se5S", "space_group": "C2/m", "property": "relaxed structure and formation energy", "method": {"name": "r²SCAN+rVV10", "program": "dft", "known_error": "On compounds with a large volume per atom in our tests, it missed measured formation enthalpies by 0.06 eV per atom and volumes by 1.7% on average."}, "notes": ["A learned potential took the relaxation's first steps, and DFT finished it. No distortion of lower symmetry was looked for, except any that an order of spins or orbitals brings, so the crystal may be unstable against one.", "The values with spin–orbit coupling rest on a further run, with no atom moved. All the others leave it out.", "The hull is built from a list of measured and predicted phases of these elements, in the same method. Most of those were relaxed by a learned potential and then loosely by DFT, which in a few left the potential's cell as it was.", "A label such as Ra1 counts that element's sites, in the structure's order.", "The formation energy is relative to bcc Ra, trigonal Se and orthorhombic S₈.", "Our list of phases has no other structure of this formula, so none was compared.", "Nearly all the compounds of Ra from which the hull is built are copies of like elements' compounds, so a missing competing phase is likelier than usual.", "Radium has no stable isotope, so this crystal is radioactive.", "The gap in r²SCAN+rVV10 is typically 20 to 30% too narrow, by our tests.", "With spin–orbit coupling a gap in r²SCAN+rVV10 is usually too narrow, so it needn't be nearer the real one than the gap without."], "structure": {"cell": {"a": 8.29, "b": 14.359, "c": 8.289, "beta": 109.48}, "sites": [["Ra", "4i", 0.2544, 0, 0.7467], ["Ra", "8j", 0.2465, 0.336, 0.7475], ["Se", "2a", 0, 0, 0], ["Se", "4g", 0, 0.3322, 0], ["Se", "4h", 0, 0.1665, 0.5], ["S", "2d", 0, 0.5, 0.5]], "relaxed_in": "r²SCAN+rVV10", "before_relaxation": {"source": "a guess, made by putting other elements into another crystal's structure, with its cell estimated from like compounds, by learned potentials and a fit to DFT's volumes", "space_group": "C2/m", "cell": {"a": 8.359, "b": 14.477, "c": 8.347, "beta": 109.54}, "sites": [["Ra", "4i", 0.2554, 0, 0.7463], ["Ra", "8j", 0.2459, 0.3363, 0.7472], ["Se", "2a", 0, 0, 0], ["Se", "4g", 0, 0.3313, 0], ["Se", "4h", 0, 0.1657, 0.5], ["S", "2d", 0, 0.5, 0.5]]}}, "values": {"formation_energy_eV_per_atom": -2.254, "energy_above_hull_meV_per_atom": 3, "cohesive_energy_eV_per_atom": 4.47, "band_gap_eV": 2.54, "gap_is_direct": false, "least_direct_gap_eV": 2.6, "density_g_per_cm3": 6.37, "volume_Å3_per_atom": 38.76, "magnetic_order": "none", "formation_energy_with_spin_orbit_eV_per_atom": -2.255, "band_gap_with_spin_orbit_eV": 2.36, "least_direct_gap_with_spin_orbit_eV": 2.36, "dimensions_of_bonding": 3, "is_polar": false, "nearest_neighbours_Å": {"Ra–S": 3.33, "Ra–Se": 3.38}, "neighbours": {"Ra1": "1 S at 3.33 Å and 5 Se (4 at 3.39 and 1 at 3.44 Å) [RaSSe₅ octahedron]", "Ra2": "1 S at 3.34 Å and 5 Se (2 at 3.38, 2 at 3.39 and 1 at 3.42 Å) [RaSSe₅ octahedron]", "Se1": "6 Ra (4 at 3.38 and 2 at 3.44 Å)", "Se2": "6 Ra (2 at 3.38, 2 at 3.39 and 2 at 3.42 Å)", "Se3": "6 Ra at 3.39 Å", "S": "6 Ra (2 at 3.33 and 4 at 3.34 Å)"}, "lowest_mixture_of_other_formulas": [{"formula": "RaSe", "space_group": "Fm-3m", "share_of_atoms": 0.833, "formation_energy_eV_per_atom": -2.251, "structure_is_by_analogy": true}, {"formula": "RaS", "space_group": "Fm-3m", "share_of_atoms": 0.167, "formation_energy_eV_per_atom": -2.289, "structure_is_by_analogy": true}], "energy_above_that_mixture_meV_per_atom": 3}, "notes_on_the_results": {"notes": ["Through its 5 Se and 1 S, each Ra shares edges with 12 Ra, and corners with 6 Ra (Ra–S/Se–Ra 178 to 180°).", "The relaxed crystal is itself among the listed phases, one built by analogy with a form of Ba₆Se₅S.", "No moments survive from a start with parallel spins.", "The band gap is indirect, from Γ to the zone-boundary point k = (0.5, 0.5, −0.5). The least direct gap lies at the zone-boundary point k = (0.5, 0.5, −0.5). Here k is in the reciprocal axes of the conventional cell."]}, "run_times": {"relaxation_and_ground_state": ["The learned potential PET-MAD, first guess at the structure, which DFT may not use (12 atoms): 10 s on 4 vCPUs (Intel Xeon).", "r²SCAN+rVV10 single point, 2 runs (12 atoms): 41 s (18 k-points) and 2.6 min (3×3×3 k-mesh, spin-polarised) on 4 vCPUs (Intel Xeon).", "r²SCAN+rVV10 relaxation, 2 runs (12 atoms): 65 s (100 k-points, 2 steps) and 89 s (3×3×3 k-mesh, 8 steps) on 16 vCPUs (Intel Xeon).", "r²SCAN+rVV10 single point with band energies, 3 runs (12 atoms, 3×3×3 k-mesh): from 20 s (bands at 17 k-points) to 44 s (bands at 75 k-points) on 16 vCPUs (Intel Xeon), summing to 94 s.", "r²SCAN+rVV10+SOC single point with band energies, 2 runs (12 atoms, 18 k-points): 1.8 min (bands at 9 k-points) and 35 min (with a search for the band edges over many further k-points) on 16 vCPUs (Intel Xeon).", "Together these used 11 vCPU-hours."]}}